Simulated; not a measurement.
{"formula": "Ba2CaO3", "space_group": "P-3m1", "property": "refractive index and optical absorption", "method": {"name": "r²SCAN by independent particles, moved to HSE06's gap, without excitons, local fields, phonons or spin–orbit coupling", "program": "dft", "known_error": "In our tests on 54 crystals with direct gaps over 1.2 eV, it missed the refractive index measured below the gap by 3% on average, while Abbe numbers were about a quarter too high, and absorption near the edge was often only half the measured."}, "notes": ["The onsets share the error of HSE06's gap. In our tests on 150 semiconductors to which it gave 1 to 4 eV, HSE06 missed the measured gap by 0.3 eV on average, and was up to about 1 eV too narrow in ionic ones.", "The remaining notes are on the crystal's structure and ground state.", "The gap in r²SCAN is typically 20 to 30% too narrow, by our tests."], "structure": {"cell": {"a": 3.728, "c": 9.281}, "sites": [["Ba", "2d", "1/3", "2/3", 0.3205], ["Ca", "1a", 0, 0, 0], ["O", "1b", 0, 0, 0.5], ["O", "2d", "1/3", "2/3", 0.8585]], "relaxed_in": "r²SCAN", "starting_structure": "a calculated one from the Open Quantum Materials Database"}, "values": {"refractive_index_at_long_wavelengths": 1.91, "electronic_permittivity": 3.66, "refractive_index_at_589_nm": 1.96, "birefringence_at_long_wavelengths": 0.002, "birefringence_at_589_nm": 0.005, "abbe_number": 29, "onset_of_direct_absorption_at_1_per_μm_eV": 3.82, "onset_above_band_gap_eV": 0.16, "onset_of_direct_absorption_at_10_per_μm_eV": 5.21, "direct_absorption_at_589_nm_per_μm": 0, "efficiency_of_an_ideal_solar_cell_0.5_μm_thick_by_direct_absorption_percent": 0.2}, "ground_state": {"method": "r²SCAN", "program": "dft", "energy_above_hull_meV_per_atom": 89, "magnetic_order": "none"}, "notes_on_the_results": {"notes": ["Every transition is moved up by 0.97 eV, which makes the least direct gap 3.80 eV, as in HSE06. The band gap in HSE06 is 3.66 eV, and without phonons nothing is absorbed between the two.", "The transition across r²SCAN's least direct gap, at M, is weak: its Kane energy 2|p|²/m is 0.50 eV, as a mean over polarisations (0.22 across c and 1.1 along c). No transition at that point up to 3.0 eV higher has a mean Kane energy of 1 eV.", "The polarisations' onsets lie close together: their spread, from where one reaches 1 per μm to where all do, is 0.06 eV.", "Up to 11 eV, the mean ε₂, smoothed, has peaks of 1.5 at 5.9 eV, 5.5 at 8.6 eV and 5.9 at 9.5 eV."]}, "run_times": {"this_property": ["HSE06 single point with band energies (6 atoms, 72 k-points, bands at 1 k-point): 6 s on 16 vCPUs (AMD EPYC).", "r²SCAN single point with independent-particle optics, 2 runs (6 atoms, 144 k-points): 5 s (1 k-point for the optics, 27 empty bands) and 94 s (38 empty bands) on 4 vCPUs (AMD EPYC).", "Together these used 8.2 vCPU-minutes."]}}